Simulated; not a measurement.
{"formula": "CsCuCdS2", "space_group": "Cmme", "property": "relaxed structure and formation energy", "method": {"name": "r²SCAN+rVV10", "program": "dft"}, "notes": ["A learned potential took the relaxation's first steps, and DFT finished it. No distortion of lower symmetry was looked for, except any that an order of spins or orbitals brings, so the crystal may be unstable against one.", "The hull is built from a list of measured and predicted phases of these elements, in the same method. Most of those were relaxed by a learned potential and then loosely by DFT, which in a few left the potential's cell as it was.", "In our tests the cohesive energies of 22 transition metals missed by 0.4 eV per atom on average, and a compound carries its elements' errors in proportion.", "The formation energy is relative to bcc Cs, fcc Cu, hcp Cd and orthorhombic S₈.", "Our list of phases has no other structure of this formula, so none was compared.", "r²SCAN+rVV10 puts Cu's and Ag's filled d levels too high, so such a compound's gap is typically 0.6 to 1.1 eV too narrow, and can close."], "structure": {"cell": {"a": 6.429, "b": 14.149, "c": 5.778}, "sites": [["Cs", "4g", 0, 0.25, 0.2408], ["Cu", "4c", 0, 0, 0], ["Cd", "4b", 0.25, 0, 0.5], ["S", "8m", 0, 0.1059, 0.7353]], "relaxed_in": "r²SCAN+rVV10", "before_relaxation": {"source": "a calculated one, made by putting other elements into a structure from the Materials Project or the Crystallography Open Database and relaxing it with the learned potential PET-OMat", "space_group": "Cmme", "cell": {"a": 6.728, "b": 14.39, "c": 5.847}, "sites": [["Cs", "4g", 0, 0.25, 0.2413], ["Cu", "4c", 0, 0, 0], ["Cd", "4b", 0.25, 0, 0.5], ["S", "8m", 0, 0.1026, 0.7313]]}}, "values": {"formation_energy_eV_per_atom": -0.883, "energy_above_hull_meV_per_atom": 2, "cohesive_energy_eV_per_atom": 3.36, "band_gap_eV": 2.42, "gap_is_direct": false, "least_direct_gap_eV": 2.58, "density_g_per_cm3": 4.71, "volume_Å3_per_atom": 26.28, "magnetic_order": "none", "dimensions_of_bonding": 3, "is_polar": false, "nearest_neighbours_Å": {"Cu–S": 2.14, "Cd–S": 2.58, "Cs–S": 3.51}, "neighbours": {"Cs": "8 S (2 at 3.51, 2 at 3.56 and 4 at 3.81 Å) and 2 Cu at 3.80 Å [CsS₈ cube]", "Cu": "2 S at 2.14 Å (180° apart), 2 Cu at 3.21 Å and 4 Cd at 3.31 Å", "Cd": "4 S at 2.58 Å, 2 Cd at 3.21 Å and 4 Cu at 3.31 Å [CdS₄ tetrahedron, angles 103 to 116°]", "S": "1 Cu at 2.14 Å, 2 Cd at 2.58 Å and 4 Cs (1 at 3.51, 1 at 3.56 and 2 at 3.81 Å)"}, "lowest_mixture_of_other_formulas": [{"formula": "Cs2Cd3S4", "space_group": "Ibam", "share_of_atoms": 0.6, "formation_energy_eV_per_atom": -1.071, "structure_is_by_analogy": true}, {"formula": "CsCu2S2", "space_group": "I4/mmm", "share_of_atoms": 0.333, "formation_energy_eV_per_atom": -0.726, "structure_is_by_analogy": true}, {"formula": "Cu", "share_of_atoms": 0.067}], "energy_above_that_mixture_meV_per_atom": 2}, "notes_on_the_results": {"notes": ["Through its 4 S, Cd shares edges with 2 Cd. That count leaves out Cs and Cu.", "No moments survive from a start with parallel spins.", "The band gap is indirect, from the zone-boundary point k = (0, 0, 0.5) to Γ. The least direct gap lies at Γ. Here k is in the reciprocal axes of the conventional cell."], "on_the_method": {"known_error": "On compounds with a large volume per atom in our tests, it missed measured formation enthalpies by 0.06 eV per atom and volumes by 1.7% on average. Its competing phases and elements may have used any of our builds. Put on one zero, their energies agreed within 0.13 meV per atom in nine of ten, but about one magnetic run in fifty ended in another state."}}, "run_times": {"relaxation_and_ground_state": ["The learned potential PET-MAD, first guess at the structure, which DFT may not use (10 atoms): 12 s on 4 vCPUs (Intel Xeon).", "r²SCAN+rVV10 single point, 2 runs (10 atoms): 7 s (36 k-points, spin-polarised) and 8 s (160 k-points) on 4 vCPUs (AMD EPYC).", "r²SCAN+rVV10 relaxation (10 atoms, 36 k-points, 5 steps): 14 s on 4 vCPUs (Intel Xeon).", "r²SCAN+rVV10 single point with band energies (10 atoms, 36 k-points, bands at 63 k-points): 4 s on 16 vCPUs (AMD EPYC).", "r²SCAN+rVV10 single point with band energies (10 atoms, 36 k-points, bands at 19 k-points): 6 s on 4 vCPUs (AMD EPYC).", "Together these used 4.2 vCPU-minutes."]}}